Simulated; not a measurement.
{"formula": "NaCdVCl6", "space_group": "P-31c", "property": "effective masses", "method": {"name": "r²SCAN+U+rVV10 without spin–orbit coupling or phonons, as the bare bands' conductivity masses, averaged over each edge's carriers at 300 K", "program": "The DFT code and BoltzTraP2 26.3.1"}, "notes": ["A carrier's mass is the harmonic mean over directions.", "The distance to the next band is the least at one k-point, among the states within 0.1 eV of the edge.", "The masses are averaged over magnetic domains.", "Spin–orbit coupling splits a degenerate valence top, and can make the holes' density-of-states mass lighter.", "The moments are held in their order, which a real crystal may have lost at 300 K. Another order, even of nearly the same energy, can halve or double a heavy mass.", "Values are capped at 50 mₑ. A heavier mass is only rough, and the interpolation's noise can make it far too light.", "These masses can depend strongly on the U, and with the same U two codes differed by a quarter in one of our tests. Real carriers in such a crystal may hop as small polarons, which are left out.", "The remaining notes are on the crystal's structure and ground state.", "In our tests on five chlorides and bromides, the gap in r²SCAN with a U was up to 1.5 eV too narrow.", "r²SCAN+U+rVV10 can choose the wrong magnetic order, or give one to a crystal that really has none."], "caution": "Some of these results are doubtful; see the notes after them.", "structure": {"cell": {"a": 6.468, "c": 11.779}, "sites": [["Na", "2b", 0, 0, 0], ["Cd", "2c", "1/3", "2/3", 0.25], ["V", "2d", "2/3", "1/3", 0.25], ["Cl", "12i", 0.0267, 0.3681, 0.6326]], "relaxed_in": "r²SCAN+U+rVV10 (U = 1 eV on V)", "starting_structure": "a calculated one from the Alexandria database"}, "values": {"electron_mass_mₑ": 11, "electron_masses_by_direction_mₑ": {"in the ab plane": 9.3, "along c": 14}, "electron_density_of_states_mass_mₑ": 6.8, "effective_density_of_conduction_states_at_300_K_per_cm3": 4.4e+20, "distance_to_the_next_conduction_band_of_its_spin_eV": 0.0, "hole_mass_mₑ": 12, "hole_masses_by_direction_mₑ": {"in the ab plane": 8.5, "along c": "over 50"}, "hole_density_of_states_mass_mₑ": 15, "effective_density_of_valence_states_at_300_K_per_cm3": 1.5e+21, "distance_to_the_next_valence_band_of_its_spin_eV": 0.0}, "ground_state": {"method": "r²SCAN+U+rVV10", "program": "dft", "energy_above_hull_meV_per_atom": 7, "magnetic_order": "antiferromagnetic", "kind_of_order_is_decided_in_this_method": false}, "notes_on_the_results": {"notes": ["Holes: 8.49 mₑ in the ab plane and 58 along c, with a harmonic mean of 11.9. Their density-of-states mass, with all bands and valleys, is 15.3 mₑ. Two bands of one spin meet at the edge, to within 5 meV.", "The gap of these bands, 1.56 eV, is well under HSE06's, 2.99, but HSE06 can overstate the gaps of such compounds, so either may be the nearer.", "The magnetic cell is twice as large as the crystal's primitive cell. That folds the bands, so the next band can be the same one, brought from another wavevector.", "The remaining notes are on the crystal's structure and ground state.", "The magnetic order is undecided, since the lowest states are too close to rank with confidence.", "The gap depends on the order: in r²SCAN+U+rVV10 and on the same k-points, another state, with a net moment of 2.0 μB per formula unit, has a gap that is 0.19 eV narrower."], "on_the_method": {"known_error": "We have no test on magnets or on bands as narrow as its electrons' and holes', whose masses depend strongly on the functional and the U, and whose real carriers often hop as small polarons."}}, "run_times": {"this_property": ["r²SCAN+U+rVV10 single point with band energies, 8 runs (36 atoms, 72 k-points, spin-polarised): from 55 s (bands at 1 k-point) to 7.5 min (bands at 160 k-points) on 16 vCPUs (Intel Xeon), summing to 36 min.", "BoltzTraP2, band interpolation and Boltzmann transport (36 atoms, 12 bands, 403 irreducible k-points): 4 s on 4 vCPUs (Intel Xeon).", "Together these used 9.6 vCPU-hours."]}}